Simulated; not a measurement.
{"formula": "ScPdAs", "space_group": "P-62m", "property": "orbital make-up of the electronic states", "method": {"name": "r²SCAN, with Löwdin's projections of the states", "program": "our DFT code", "known_error": "In our tests on 61 crystals, our DFT code and VASP agreed within 0.05 eV on a centre and 1 point on a share nine times in ten, but another choice of orbitals often changes a share by 10 to 60% of itself, and typically moves a centre by 0.1 eV, or by 0.3 for an early metal's d and 0.7 for a metal's p."}, "notes": ["Our DFT code projects the states on free atoms' orbitals, made orthogonal by Löwdin's method, and our own script averages over energy, so counts and shares are approximate.", "A shell's centre is the mean energy of the middle 80% of its filled states, over all its element's atoms, and its marks are the means around their 10% and 90% points. Its count includes its share of the bonds, so a formally empty shell has one too.", "Energies are from the Fermi level, and states are counted down to −12 eV, or −17 for Sc 3d, As 4s and As 4p. A shell may have gaps between its marks, so its centre is a mean and needn't be a level. Weight in a distant band can pull a mark far out, and the centre too.", "Densities of states are of both spins, and are converged to about 5%, except beside narrow peaks and in dips. Those at the Fermi level are averaged over about 0.1 eV, so beside a steep edge they take in its tail.", "The rest of the states lies in shells that aren't named, such as most elements' outer s, or in no orbital, as between the atoms. Most metals' empty p shells aren't projected on, so their neighbours' counts and shares take in part of that weight.", "The d shell of Sc is wide enough to take in part of the neighbours' states, so its weight in the filled states and at the Fermi level can be too high."], "caution": "The crystal's structure or ground state is in some doubt; see the notes after the results.", "structure": {"cell": {"a": 6.81, "c": 3.843}, "sites": [["Sc", "3f", 0.4043, 0, 0], ["Pd", "3g", 0.7345, 0, 0.5], ["As", "1a", 0, 0, 0], ["As", "2d", "1/3", "2/3", 0.5]], "relaxed_in": "r²SCAN", "starting_structure": "a calculated one from the Alexandria database"}, "values": {"filled_shells": {"Sc 3d": {"electrons_per_atom": 1.9, "centre_eV": -2.71, "lower_mark_eV": -7.3, "upper_mark_eV": -0.6}, "Pd 4d": {"electrons_per_atom": 9.2, "centre_eV": -3.6, "lower_mark_eV": -5.4, "upper_mark_eV": -1.7}, "As 4s": {"electrons_per_atom": 1.6, "centre_eV": -12.14, "lower_mark_eV": -12.6, "upper_mark_eV": -7.9}, "As 4p": {"electrons_per_atom": 4.0, "centre_eV": -4.13, "lower_mark_eV": -6.1, "upper_mark_eV": -1.2}}, "states_at_the_fermi_level_per_eV_per_atom": 0.13, "mean_states_per_eV_per_atom_in_ranges_from_the_fermi_level": {"−1.5 to 0 eV": 0.44, "−0.3 to 0 eV": 0.14, "0 to 0.3 eV": 0.16, "0 to 1.5 eV": 0.58}, "shares_at_the_fermi_level_percent": {"Sc 3d": 69, "As 4p": 12, "Pd 4d": 11, "As 4s": 1, "the rest": 8}, "states_at_the_fermi_level_per_eV_per_atom_of_its_element": {"Sc 3d": 0.28, "Pd 4d": 0.043, "As 4s": 0.003, "As 4p": 0.05}}, "ground_state": {"method": "r²SCAN", "program": "our DFT code", "energy_above_hull_meV_per_atom": 12, "magnetic_order": "none"}, "notes_on_the_results": {"notes": ["Within 1.5 eV of the Fermi level the density of states, per eV and atom and averaged over about 0.1 eV, is highest (1.11) at +1.20 eV. Within 1.5 eV of the Fermi level it is lowest (0.13) at −0.05 eV.", "The remaining notes are on the crystal's structure and ground state.", "The crystal lies 12 meV per atom above another structure of this formula, one from OQMD in space group Pnma."]}, "run_times": {"this_property": ["Our DFT code, r²SCAN single point with density of states (9 atoms, 324 k-points, 2,057-point k-mesh for the density of states): 99 s on 4 vCPUs (Intel Xeon)."]}}